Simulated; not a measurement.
{"formula": "Sr2RhGa3", "space_group": "P6_3/mmc", "property": "relaxed structure and formation energy", "method": {"name": "r²SCAN", "program": "dft", "known_error": "On alloys and other crystals with few anions or none in our tests, it missed measured formation enthalpies by 0.05 eV per atom and volumes by 1.5% on average. Its competing phases and elements may have used any of our builds. Put on one zero, their energies agreed within 0.13 meV per atom in nine of ten, but about one magnetic run in fifty ended in another state."}, "notes": ["A learned potential took the relaxation's first steps, and DFT finished it. No distortion of lower symmetry was looked for, except any that an order of spins or orbitals brings, so the crystal may be unstable against one.", "The hull is built from a list of measured and predicted phases of these elements, in the same method. Most of those were relaxed by a learned potential and then loosely by DFT, which in a few left the potential's cell as it was.", "In our tests the cohesive energies of 22 transition metals missed by 0.4 eV per atom on average, and a compound carries its elements' errors in proportion.", "The states at the Fermi level are averaged over about 0.1 eV.", "The formation energy is relative to fcc Sr (ferromagnetic in r²SCAN, unlike the real metal; the moments lower that metal by about 8 meV per Sr atom), fcc Rh and α-Ga.", "Our list of phases has no other structure of this formula, so none was compared."], "values": {"formation_energy_eV_per_atom": -0.571, "energy_above_hull_meV_per_atom": 79, "cohesive_energy_eV_per_atom": 3.5, "band_gap_eV": 0.0, "states_at_fermi_level_per_eV_per_atom": 0.45, "unenhanced_sommerfeld_coefficient_mJ_per_K2_per_mol_of_atoms": 1.06, "density_g_per_cm3": 6.31, "volume_Å3_per_atom": 21.36, "magnetic_order": "none", "dimensions_of_bonding": 3, "is_polar": false, "nearest_neighbours_Å": {"Ga–Ga": 2.66, "Rh–Ga": 2.69, "Sr–Ga": 3.21}, "neighbours": {"Sr": "9 Ga (3 at 3.21 and 6 at 3.39 Å), 3 Rh at 3.37 Å and 4 Sr (3 at 3.46 and 1 at 3.53 Å)", "Rh": "6 Ga at 2.69 Å and 6 Sr at 3.37 Å [icosahedron]", "Ga": "4 Ga (2 at 2.66 and 2 at 3.13 Å), 2 Rh at 2.69 Å and 6 Sr (2 at 3.21 and 4 at 3.39 Å) [icosahedron]"}, "lowest_mixture_of_other_formulas": [{"formula": "SrGa2", "space_group": "P6/mmm", "share_of_atoms": 0.5, "formation_energy_eV_per_atom": -0.602, "structure_is_from": "the Materials Project"}, {"formula": "SrRhGa", "space_group": "P4/nmm", "share_of_atoms": 0.5, "formation_energy_eV_per_atom": -0.699, "structure_is_from": "OQMD"}], "energy_above_that_mixture_meV_per_atom": 79}, "structure": {"cell": {"a": 5.787, "c": 8.837}, "sites": [["Sr", "4f", "1/3", "2/3", 0.0505], ["Rh", "2a", 0, 0, 0], ["Ga", "6h", 0.8467, 0.6934, 0.25]], "relaxed_in": "r²SCAN", "before_relaxation": {"source": "a calculated one from the Alexandria database", "space_group": "P6_3/mmc", "cell": {"a": 5.794, "c": 8.988}, "sites": [["Sr", "4f", "1/3", "2/3", 0.0509], ["Rh", "2a", 0, 0, 0], ["Ga", "6h", 0.8443, 0.6886, 0.25]]}}, "notes_on_the_results": {"notes": ["No lower state came from starting with parallel or opposed spins."]}, "run_times": {"relaxation_and_ground_state": ["The learned potential PET-MAD, first guess at the structure, which DFT may not use (12 atoms): 14 s on 4 vCPUs (AMD EPYC).", "r²SCAN single point, 6 runs (12 atoms): from 10 s (144 k-points, light settings) to 22 s (486 k-points) on 4 vCPUs (AMD EPYC), summing to 1.7 min.", "r²SCAN single point, 3 runs (24 atoms, 72 k-points, spin-polarised, light settings): 13 to 16 s each on 16 vCPUs (AMD EPYC), summing to 43 s.", "r²SCAN relaxation (12 atoms, 245 k-points, 5 steps): 10 s on 16 vCPUs (AMD EPYC).", "r²SCAN single point with band energies (12 atoms, 245 k-points, bands at 95 k-points): 11 s on 16 vCPUs (AMD EPYC).", "Together these used 25 vCPU-minutes."]}}